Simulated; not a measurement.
{"formula": "BeTe", "space_group": "F-43m", "property": "relaxed structure and ground state", "method": {"name": "vdW-DF2", "program": "VASP 6.6.1", "in_general": "The crystal is relaxed with density functional theory in VASP, a plane-wave PAW code, using vdW-DF2, a nonlocal van der Waals functional, with spin. DFT starts from a learned potential's guess (PET-MAD or PET-OMat) where that lies near the starting structure, and from the starting structure too where the guess goes far. A few collinear magnetic orders are tried wherever a moment survives, and the relaxation keeps the starting symmetry unless such an order lowers it. All this is at 0 K, for perfectly ordered crystals, without zero-point energy, spin–orbit coupling or a Hubbard U. VASP gives the energies, forces and stresses, and our own optimiser moves the atoms and the cell, with the stress corrected for the finite cutoff.", "caveats": ["Spin–orbit coupling, which is left out, may narrow this gap. In our tests on 257 tellurides, pooled over methods from PBE and r²SCAN to hybrids and G₀W₀, it took 0.2 eV off the gap in the median, and up to 0.6."]}, "values": {"volume_Å3_per_atom": 24.12, "density_g_per_cm3": 4.7, "formation_energy_eV_per_atom": -0.386, "band_gap_eV": 2.35, "least_direct_gap_eV": 3.36, "magnetic_order": "none"}, "structure": {"cell": {"a": 5.779}, "sites": [["Be", "4a", 0, 0, 0], ["Te", "4c", 0.25, 0.25, 0.25]], "relaxed_in": "vdW-DF2", "starting_structure": "a calculated one from the Materials Project", "before_relaxation": {"space_group": "F-43m", "cell": {"a": 5.663}, "sites": [["Be", "4a", 0, 0, 0], ["Te", "4c", 0.25, 0.25, 0.25]]}}, "notes_on_the_results": {"notes": ["Relaxed BeTe: space group F-43m, 2 atoms in the primitive cell, 24.12 Å³ per atom, 4.70 g/cm³", "Neighbours: Be has 4 Te at 2.50 Å [BeTe₄ tetrahedron]. Te has 4 Be at 2.50 Å.", "Formation energy: −0.386 eV per atom, from hcp Be (space group P6_3/mmc) and trigonal Te (space group P3_121).", "Magnetism: no moments survive from a start with parallel spins.", "Band gap (vdW-DF2): 2.35 eV, indirect, from Γ to X. The least direct gap is 3.36 eV, at Γ. Spin–orbit coupling, which is left out, may narrow this gap. In our tests on 257 tellurides, pooled over methods from PBE and r²SCAN to hybrids and G₀W₀, it took 0.2 eV off the gap in the median, and up to 0.6."]}, "run_times": {"this_calculation": ["VASP, vdW-DF2 single point, 2 runs (2 atoms): 7 s (432 k-points) and 10 s (5×5×5 k-mesh, spin-polarised, light settings) on 16 vCPUs.", "The learned potential PET-OMat, finite-difference Hessian to precondition DFT's relaxation (2 atoms): 7 s on 4 vCPUs (AMD EPYC).", "VASP, vdW-DF2 relaxation (2 atoms, 5×5×5 k-mesh, 3 steps): 19 s on 16 vCPUs (Intel Xeon).", "VASP, vdW-DF2 single point with band energies (2 atoms, 6×6×6 k-mesh, bands at 57 k-points): 12 s on 16 vCPUs (AMD EPYC).", "Together these used 13 vCPU-minutes."]}}